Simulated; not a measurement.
{"material": "SrHfO₃/SrZrO₃ on SrZrO₃(001)", "family": "junctions of perovskite oxides", "design": {"substrate": "SrZrO3", "face": "001", "first": "SrHfO3", "second": "SrZrO3"}, "junction": "SrHfO₃/SrZrO₃ on SrZrO₃(001)", "structure": "perovskite", "substrate": "SrZrO₃", "face": "(001)", "method": {"program": "dft", "version": "0.2.0 for most permittivities and relaxations of superlattices", "settings": "PAW at 520 eV. Each layer is relaxed in r²SCAN as a strained bulk crystal. Its band edges are those of a dielectric-dependent hybrid, which is PBE0 with its share of exact exchange set once to the inverse of the layer's electronic permittivity in r²SCAN. r²SCAN adds the shifts from a finer k-mesh and from spin–orbit coupling. The potentials at the atoms of an r²SCAN superlattice line up the two layers, whose middles are held while the interfaces relax, and the barriers are the mean of its two interfaces'."}, "check_against_measurements": {"summary": "The barrier for holes was compared with five measured junctions (Schafranek et al., 2011; Treske et al., 2015; Baniecki et al., 2017; Kim et al., 2019; Hoffmann et al., 2026), which are too few for a verdict. Two of the five are photoemission values that their authors think 0.3 and 0.4 eV too small, and two more junctions were left out since laboratories disagree. Its mean error was 0.58 eV in a value, more than the measured values' mean size of 0.34 eV, and 0.43 eV in a change between two junctions, which beats predicting no change (0.73 eV) only through one of the five. Two barriers calculated as 1.1 eV were measured as 0.16 and 0.30 eV, and one calculated as −0.54 eV as 0.15 eV. HSE06, which hadn't been chosen beforehand, did better on the same five, with 0.37 eV in a value and 0.16 eV in a change. The barrier for electrons did worse than predicting no change, with a mean error of 1.2 eV on six junctions, whose values were derived from valence offsets and gaps, or from tunnelling fits that their authors call underestimates (Kim et al., 2017 and 2019; Cho et al., 2021). Alloys and the gaps are unchecked.", "properties": {"barrier for holes": {"bar": "missed, with too few cases, an error in a change of 0.43 eV, against a bar of 0.35 and 0.73 for predicting no change, and an error in a value of 0.58 eV, against a bar of 0.17", "least_change_taken_as_resolved": "0.75 eV"}}, "failed": {"barrier for electrons": "an error in a change of 0.83 eV, against a bar of 0.13 and 0.27 for predicting no change"}}, "warnings": "An alloy is one small ordered cell, the interfaces are undoped, and the atoms don't vibrate. Whether a layer could be grown, or would relax its strain, separate or take another structure, is untested. Each bulk layer keeps a centre of inversion, so a ferroelectric is calculated unpolarised. The superlattice's free planes can polarise. In five junctions with a titanate, barring their moves in the plane changed the r²SCAN line-up by up to 0.05 eV. Relaxed in the DFT code's r²SCAN, eleven alloys' lattice constants lay from 0.1% below to 0.8% above the interpolated ones, so an alloy's strains can be out by that much. Two B cations in equal amounts are in rock-salt order, whose gap may be far from a random alloy's. The layers share an AO plane at one interface and a BO₂ plane at the other, and the barriers are the mean of the two. Those planes leave no charge even where the cations' valences differ, so any electron gas is left out.", "definitions": "The barrier for electrons is the second layer's conduction edge less the first's, and that for holes is the first's valence edge less the second's. Of the four methods, the last is the result, and the only one that the check against measurements speaks of. The substrate only sets the lattice in the plane. Strain is positive under tension, against a lattice that in an alloy is interpolated linearly between calculated ones.", "barriers_from_the_first_layer_into_the_second_eV": {"r²SCAN": {"electrons": -0.516, "holes": 0.024}, "HSE06": {"electrons": -0.557, "holes": 0.017}, "dielectric-dependent hybrid": {"electrons": -0.588, "holes": -0.032}, "that hybrid with spin–orbit coupling": {"electrons": -0.522, "holes": 0.02}}, "calculated_alignment": "between straddling and staggered, as one barrier is under 0.1 eV", "layers": [{"material": "SrHfO₃", "is_an_ordered_model_of_an_alloy": false, "strains_along_the_cell_vectors_in_the_plane_percent": [0.55, 0.55], "principal_strains_in_the_plane_percent": [0.55, 0.55], "strain_along_the_growth_percent": -0.42, "mean_bonds_A": {"Hf–O": 2.087}, "mean_B_O_B_angles_degrees": {"in the plane": 158.6, "across the plane": 156.7}, "electronic_permittivity_r2scan": 4.08, "share_of_exact_exchange": 0.245, "orbitals_of_the_edges_r2scan": {"valence": {"O 2p": 0.98, "Hf 5p": 0.008, "Hf 4f": 0.009}, "conduction": {"O 2p": 0.022, "Hf 5d": 0.978}}, "gap_eV": {"r²SCAN": 4.775, "HSE06": 5.842, "dielectric-dependent hybrid": 6.552, "that hybrid with spin–orbit coupling": 6.427}, "structure_before_relaxing_A": {"symbols": ["O", "O", "O", "O", "O", "O", "O", "O", "O", "O", "O", "O", "Hf", "Hf", "Hf", "Hf", "Sr", "Sr", "Sr", "Sr"], "cell": [[5.812, 0.0, 0.0], [0.0, 5.812, 0.0], [0.0, 0.0, 8.146967]], "positions": [[1.3077, 1.5983, -0.203678], [4.2137, 1.3077, 0.203678], [1.5983, 4.5043, -0.203678], [4.5043, 4.2137, 0.203678], [0.290595, 0.0, 2.036742], [2.615405, 2.906, 2.036742], [1.3077, 1.5983, 4.277162], [4.2137, 1.3077, 3.869806], [1.5983, 4.5043, 4.277162], [4.5043, 4.2137, 3.869806], [-0.290595, 0.0, 6.110225], [3.196595, 2.906, 6.110225], [0.0, 0.0, 0.0], [2.906, 2.906, 0.0], [0.0, 0.0, 4.073484], [2.906, 2.906, 4.073484], [2.906, 0.0, 2.036742], [0.0, 2.906, 2.036742], [2.906, 0.0, 6.110225], [0.0, 2.906, 6.110225]]}, "structure_after_relaxing_A": {"symbols": ["O", "O", "O", "O", "O", "O", "O", "O", "O", "O", "O", "O", "Hf", "Hf", "Hf", "Hf", "Sr", "Sr", "Sr", "Sr"], "cell": [[5.812, 0.0, 0.0], [0.0, 5.812, 0.0], [0.0, 0.0, 8.139389]], "positions": [[1.280428, 1.626588, 7.838584], [4.186428, 1.279412, 0.300806], [1.625572, 4.532588, 7.838584], [4.531572, 4.185412, 0.300806], [0.410532, 0.086015, 2.034847], [2.495468, 2.992015, 2.034847], [1.280428, 1.626588, 4.3705], [4.186428, 1.279412, 3.768889], [1.625572, 4.532588, 4.3705], [4.531572, 4.185412, 3.768889], [5.401468, -0.086015, 6.104542], [3.316532, 2.819985, 6.104542], [-0.0, 0.0, 0.0], [2.906, 2.906, 0.0], [0.0, 0.0, 4.069695], [2.906, 2.906, 4.069695], [2.937546, -0.144706, 2.034847], [-0.031546, 2.761294, 2.034847], [2.874454, 0.144706, 6.104542], [0.031546, 3.050706, 6.104542]]}}, {"material": "SrZrO₃", "is_an_ordered_model_of_an_alloy": false, "strains_along_the_cell_vectors_in_the_plane_percent": [0.0, 0.0], "principal_strains_in_the_plane_percent": [0.0, 0.0], "strain_along_the_growth_percent": -0.1, "mean_bonds_A": {"Zr–O": 2.1}, "mean_B_O_B_angles_degrees": {"in the plane": 156.2, "across the plane": 155.5}, "electronic_permittivity_r2scan": 4.25, "share_of_exact_exchange": 0.236, "orbitals_of_the_edges_r2scan": {"valence": {"O 2p": 0.979, "Sr 5s": 0.009}, "conduction": {"O 2p": 0.024, "Zr 4d": 0.976}}, "gap_eV": {"r²SCAN": 4.283, "HSE06": 5.302, "dielectric-dependent hybrid": 5.932, "that hybrid with spin–orbit coupling": 5.925}, "structure_before_relaxing_A": {"symbols": ["O", "O", "O", "O", "O", "O", "O", "O", "O", "O", "O", "O", "Zr", "Zr", "Zr", "Zr", "Sr", "Sr", "Sr", "Sr"], "cell": [[5.812, 0.0, 0.0], [0.0, 5.812, 0.0], [0.0, 0.0, 8.22]], "positions": [[1.3077, 1.5983, -0.205485], [4.2137, 1.3077, 0.205485], [1.5983, 4.5043, -0.205485], [4.5043, 4.2137, 0.205485], [0.290621, 0.0, 2.055], [2.615379, 2.906, 2.055], [1.3077, 1.5983, 4.315485], [4.2137, 1.3077, 3.904515], [1.5983, 4.5043, 4.315485], [4.5043, 4.2137, 3.904515], [-0.290621, 0.0, 6.165], [3.196621, 2.906, 6.165], [0.0, 0.0, 0.0], [2.906, 2.906, 0.0], [0.0, 0.0, 4.11], [2.906, 2.906, 4.11], [2.906, 0.0, 2.055], [0.0, 2.906, 2.055], [2.906, 0.0, 6.165], [0.0, 2.906, 6.165]]}, "structure_after_relaxing_A": {"symbols": ["O", "O", "O", "O", "O", "O", "O", "O", "O", "O", "O", "O", "Zr", "Zr", "Zr", "Zr", "Sr", "Sr", "Sr", "Sr"], "cell": [[5.812, 0.0, 0.0], [0.0, 5.812, 0.0], [0.0, 0.0, 8.211578]], "positions": [[1.249176, 1.657868, 7.889033], [4.155176, 1.248132, 0.322545], [1.656824, 4.563868, 7.889033], [4.562824, 4.154132, 0.322545], [0.433001, 0.10454, 2.052894], [2.472999, 3.01054, 2.052894], [1.249176, 1.657868, 4.428333], [4.155176, 1.248132, 3.783244], [1.656824, 4.563868, 4.428333], [4.562824, 4.154132, 3.783244], [5.378999, -0.10454, 6.158683], [3.339001, 2.80146, 6.158683], [0.0, 0.0, 0.0], [2.906, 2.906, 0.0], [0.0, 0.0, 4.105789], [2.906, 2.906, 4.105789], [2.941757, -0.168638, 2.052894], [-0.035757, 2.737362, 2.052894], [2.870243, 0.168638, 6.158683], [0.035757, 3.074638, 6.158683]]}}], "superlattice": {"thicknesses_A": {"SrHfO₃": 22.4, "SrZrO₃": 26.7}, "atoms_held": [1, 3, 6, 8, 11, 14, 17, 20, 23, 26, 29, 31, 34, 36, 39, 42, 45, 48, 51, 53, 56, 59, 63, 66, 70, 73, 76, 79, 82, 85, 89, 92, 95, 98, 102, 105, 108, 111, 115, 118], "structure_before_relaxing_A": {"symbols": ["O", "O", "O", "O", "O", "O", "O", "O", "O", "O", "O", "O", "O", "O", "O", "O", "O", "O", "O", "O", "O", "O", "O", "O", "O", "O", "O", "O", "O", "O", "O", "O", "O", "Hf", "Hf", "Hf", "Hf", "Hf", "Hf", "Hf", "Hf", "Hf", "Hf", "Hf", "Sr", "Sr", "Sr", "Sr", "Sr", "Sr", "Sr", "Sr", "Sr", "Sr", "Sr", "O", "O", "O", "O", "O", "O", "O", "O", "O", "O", "O", "O", "O", "O", "O", "O", "O", "O", "O", "O", "O", "O", "O", "O", "O", "O", "O", "O", "O", "O", "O", "O", "O", "O", "O", "O", "O", "O", "O", "Zr", "Zr", "Zr", "Zr", "Zr", "Zr", "Zr", "Zr", "Zr", "Zr", "Zr", "Zr", "Zr", "Sr", "Sr", "Sr", "Sr", "Sr", "Sr", "Sr", "Sr", "Sr", "Sr", "Sr", "Sr", "Sr"], "cell": [[5.812, 0.0, 0.0], [0.0, 5.812, 0.0], [0.0, 0.0, 49.070948]], "positions": [[1.280428, 1.626588, 48.770143], [1.280428, 1.626588, 7.838584], [1.280428, 1.626588, 15.977973], [4.186428, 1.279412, 8.440195], [4.186428, 1.279412, 16.579584], [1.625572, 4.532588, 48.770143], [1.625572, 4.532588, 7.838584], [1.625572, 4.532588, 15.977973], [4.531572, 4.185412, 8.440195], [4.531572, 4.185412, 16.579584], [0.410532, 0.086015, 2.034847], [0.410532, 0.086015, 10.174236], [0.410532, 0.086015, 18.313625], [2.495468, 2.992015, 2.034847], [2.495468, 2.992015, 10.174236], [2.495468, 2.992015, 18.313625], [1.280428, 1.626588, 4.3705], [1.280428, 1.626588, 12.509889], [1.280428, 1.626588, 20.649278], [4.186428, 1.279412, 3.768889], [4.186428, 1.279412, 11.908278], [4.186428, 1.279412, 20.047667], [1.625572, 4.532588, 4.3705], [1.625572, 4.532588, 12.509889], [1.625572, 4.532588, 20.649278], [4.531572, 4.185412, 3.768889], [4.531572, 4.185412, 11.908278], [4.531572, 4.185412, 20.047667], [5.401468, 5.725985, 6.104542], [5.401468, 5.725985, 14.243931], [3.316532, 2.819985, 6.104542], [3.316532, 2.819985, 14.243931], [3.316532, 2.819985, 22.38332], [0.0, 0.0, -0.0], [0.0, 0.0, 8.139389], [0.0, 0.0, 16.278778], [2.906, 2.906, 8.139389], [2.906, 2.906, 16.278778], [0.0, 0.0, 4.069695], [0.0, 0.0, 12.209084], [0.0, 0.0, 20.348473], [2.906, 2.906, 4.069695], [2.906, 2.906, 12.209084], [2.906, 2.906, 20.348473], [2.937546, 5.667294, 2.034847], [2.937546, 5.667294, 10.174236], [2.937546, 5.667294, 18.313625], [5.780454, 2.761294, 2.034847], [5.780454, 2.761294, 10.174236], [5.780454, 2.761294, 18.313625], [2.874454, 0.144706, 6.104542], [2.874454, 0.144706, 14.243931], [0.031546, 3.050706, 6.104542], [0.031546, 3.050706, 14.243931], [0.031546, 3.050706, 22.38332], [1.249176, 1.657868, 24.11367], [1.249176, 1.657868, 32.325248], [1.249176, 1.657868, 40.536826], [4.155176, 1.248132, 24.75876], [4.155176, 1.248132, 32.970338], [4.155176, 1.248132, 41.181916], [4.155176, 1.248132, 0.322545], [1.656824, 4.563868, 24.11367], [1.656824, 4.563868, 32.325248], [1.656824, 4.563868, 40.536826], [4.562824, 4.154132, 24.75876], [4.562824, 4.154132, 32.970338], [4.562824, 4.154132, 41.181916], [4.562824, 4.154132, 0.322545], [0.433001, 0.10454, 26.489109], [0.433001, 0.10454, 34.700687], [0.433001, 0.10454, 42.912265], [2.472999, 3.01054, 26.489109], [2.472999, 3.01054, 34.700687], [2.472999, 3.01054, 42.912265], [1.249176, 1.657868, 28.864548], [1.249176, 1.657868, 37.076126], [1.249176, 1.657868, 45.287704], [4.155176, 1.248132, 28.219459], [4.155176, 1.248132, 36.431037], [4.155176, 1.248132, 44.642615], [1.656824, 4.563868, 28.864548], [1.656824, 4.563868, 37.076126], [1.656824, 4.563868, 45.287704], [4.562824, 4.154132, 28.219459], [4.562824, 4.154132, 36.431037], [4.562824, 4.154132, 44.642615], [5.378999, 5.70746, 22.38332], [5.378999, 5.70746, 30.594898], [5.378999, 5.70746, 38.806476], [5.378999, 5.70746, 47.018054], [3.339001, 2.80146, 30.594898], [3.339001, 2.80146, 38.806476], [3.339001, 2.80146, 47.018054], [0.0, 0.0, 24.436215], [0.0, 0.0, 32.647793], [0.0, 0.0, 40.859371], [2.906, 2.906, 24.436215], [2.906, 2.906, 32.647793], [2.906, 2.906, 40.859371], [2.906, 2.906, 0.0], [0.0, 0.0, 28.542004], [0.0, 0.0, 36.753582], [0.0, 0.0, 44.96516], [2.906, 2.906, 28.542004], [2.906, 2.906, 36.753582], [2.906, 2.906, 44.96516], [2.941757, 5.643362, 26.489109], [2.941757, 5.643362, 34.700687], [2.941757, 5.643362, 42.912265], [5.776243, 2.737362, 26.489109], [5.776243, 2.737362, 34.700687], [5.776243, 2.737362, 42.912265], [2.870243, 0.168638, 22.38332], [2.870243, 0.168638, 30.594898], [2.870243, 0.168638, 38.806476], [2.870243, 0.168638, 47.018054], [0.035757, 3.074638, 30.594898], [0.035757, 3.074638, 38.806476], [0.035757, 3.074638, 47.018054]]}, "structure_after_relaxing_A": {"symbols": ["O", "O", "O", "O", "O", "O", "O", "O", "O", "O", "O", "O", "O", "O", "O", "O", "O", "O", "O", "O", "O", "O", "O", "O", "O", "O", "O", "O", "O", "O", "O", "O", "O", "Hf", "Hf", "Hf", "Hf", "Hf", "Hf", "Hf", "Hf", "Hf", "Hf", "Hf", "Sr", "Sr", "Sr", "Sr", "Sr", "Sr", "Sr", "Sr", "Sr", "Sr", "Sr", "O", "O", "O", "O", "O", "O", "O", "O", "O", "O", "O", "O", "O", "O", "O", "O", "O", "O", "O", "O", "O", "O", "O", "O", "O", "O", "O", "O", "O", "O", "O", "O", "O", "O", "O", "O", "O", "O", "O", "Zr", "Zr", "Zr", "Zr", "Zr", "Zr", "Zr", "Zr", "Zr", "Zr", "Zr", "Zr", "Zr", "Sr", "Sr", "Sr", "Sr", "Sr", "Sr", "Sr", "Sr", "Sr", "Sr", "Sr", "Sr", "Sr"], "cell": [[5.812, 0.0, 0.0], [0.0, 5.812, 0.0], [0.0, 0.0, 49.070948]], "positions": [[1.258276, 1.638259, 48.750551], [1.280428, 1.626588, 7.838584], [1.28298, 1.624765, 15.977584], [4.186428, 1.279412, 8.440195], [4.189426, 1.28321, 16.579346], [1.634853, 4.554513, 48.749317], [1.625572, 4.532588, 7.838584], [1.62304, 4.530789, 15.977304], [4.531572, 4.185412, 8.440195], [4.528705, 4.189159, 16.579423], [0.41522, 0.089202, 2.029877], [0.410532, 0.086015, 10.174236], [0.412929, 0.086572, 18.313759], [2.487131, 2.998227, 2.039342], [2.495468, 2.992015, 10.174236], [2.492917, 2.992332, 18.313582], [1.284824, 1.622404, 4.372143], [1.280428, 1.626588, 12.509889], [1.283606, 1.624974, 20.65215], [4.190939, 1.283699, 3.766882], [4.186428, 1.279412, 11.908278], [4.190307, 1.285429, 20.042907], [1.622602, 4.529704, 4.373466], [1.625572, 4.532588, 12.509889], [1.621831, 4.530982, 20.652447], [4.528382, 4.1891, 3.767426], [4.531572, 4.185412, 11.908278], [4.52699, 4.191499, 20.042234], [5.400845, 5.725948, 6.103222], [5.401468, 5.725985, 14.243931], [3.318496, 2.81964, 6.105203], [3.316532, 2.819985, 14.243931], [3.327135, 2.811174, 22.38236], [-0.00151, 0.005313, -0.00972], [0.0, 0.0, 8.139389], [0.000366, 0.000918, 16.278906], [2.906, 2.906, 8.139389], [2.90576, 2.906989, 16.278982], [0.001447, -4.3e-05, 4.067372], [0.0, 0.0, 12.209084], [-0.000746, 0.002969, 20.348417], [2.906022, 2.906331, 4.071702], [2.906, 2.906, 12.209084], [2.907155, 2.909078, 20.348338], [2.938716, 5.665559, 2.03811], [2.937546, 5.667294, 10.174236], [2.93831, 5.670452, 18.312698], [5.779211, 2.758486, 2.036848], [5.780454, 2.761294, 10.174236], [5.780062, 2.763982, 18.312634], [2.874841, 0.143761, 6.104848], [2.874454, 0.144706, 14.243931], [0.031893, 3.050039, 6.104304], [0.031546, 3.050706, 14.243931], [0.032929, 3.062083, 22.378872], [1.244967, 1.660603, 24.118328], [1.249176, 1.657868, 32.325248], [1.248797, 1.65781, 40.537006], [4.151289, 1.243344, 24.752321], [4.155176, 1.248132, 32.970338], [4.154648, 1.247825, 41.181952], [4.176353, 1.259364, 0.302362], [1.660519, 4.566647, 24.117952], [1.656824, 4.563868, 32.325248], [1.656776, 4.564106, 40.536529], [4.566063, 4.1494, 24.753138], [4.562824, 4.154132, 32.970338], [4.56288, 4.153667, 41.181888], [4.553489, 4.175539, 0.301077], [0.43123, 0.10407, 26.489119], [0.433001, 0.10454, 34.700687], [0.43142, 0.104, 42.913409], [2.474644, 3.009918, 26.489296], [2.472999, 3.01054, 34.700687], [2.472583, 3.010843, 42.910864], [1.248809, 1.657442, 28.864039], [1.249176, 1.657868, 37.076126], [1.245256, 1.66144, 45.285421], [4.154263, 1.246355, 28.219273], [4.155176, 1.248132, 36.431037], [4.152165, 1.246162, 44.644521], [1.657177, 4.563429, 28.86439], [1.656824, 4.563868, 37.076126], [1.658312, 4.566656, 45.286454], [4.563863, 4.152305, 28.219268], [4.562824, 4.154132, 36.431037], [4.563447, 4.153478, 44.646062], [5.390403, 5.717119, 22.382358], [5.378864, 5.707255, 30.594874], [5.378999, 5.70746, 38.806476], [5.386207, 5.714185, 47.023146], [3.339129, 2.801208, 30.594894], [3.339001, 2.80146, 38.806476], [3.334435, 2.80452, 47.013293], [0.001657, -0.002525, 24.436385], [0.0, 0.0, 32.647793], [-0.000291, -0.000118, 40.860114], [2.90476, 2.903584, 24.436559], [2.906, 2.906, 32.647793], [2.905967, 2.906001, 40.858854], [2.907098, 2.911445, -0.010495], [-0.000303, -0.000752, 28.542273], [0.0, 0.0, 36.753582], [-0.000442, 0.000356, 44.967563], [2.906452, 2.905331, 28.542225], [2.906, 2.906, 36.753582], [2.903765, 2.906093, 44.962617], [2.940958, 5.642247, 26.487976], [2.941757, 5.643362, 34.700687], [2.940665, 5.64359, 42.912471], [5.777367, 2.735753, 26.488115], [5.776243, 2.737362, 34.700687], [5.775791, 2.737265, 42.913202], [2.873525, 0.156925, 22.378788], [2.87034, 0.168155, 30.595074], [2.870243, 0.168638, 38.806476], [2.871653, 0.165594, 47.020826], [0.035724, 3.074197, 30.594992], [0.035757, 3.074638, 38.806476], [0.033345, 3.072104, 47.021798]]}}, "run_times": ["r²SCAN relaxation of a strained layer in the DFT code, 4 runs (20 atoms): 45 to 88 s each on 16 vCPUs (AMD EPYC, Intel Xeon).", "r²SCAN bands and permittivity of a strained layer in the DFT code, 2 runs (20 atoms): 98 to 133 s each on 16 vCPUs (AMD EPYC, Intel Xeon).", "r²SCAN, HSE06, dielectric-dependent hybrid and spin–orbit levels of a strained layer in the DFT code, 2 runs (20 atoms): 195 to 235 s each on 16 vCPUs (AMD EPYC, Intel Xeon).", "r²SCAN relaxation of the superlattice (120 atoms): 178 s on 16 vCPUs (AMD EPYC)."]}